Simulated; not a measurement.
{"formula": "Ca3Al2Ge4", "space_group": "C2/m", "property": "relaxed structure and formation energy", "method": {"name": "r²SCAN", "program": "dft", "known_error": "On alloys and other crystals with few anions or none in our tests, it missed measured formation enthalpies by 0.05 eV per atom and volumes by 1.5% on average. Its competing phases and elements may have used any of our builds. Put on one zero, their energies agreed within 0.13 meV per atom in nine of ten, but about one magnetic run in fifty ended in another state."}, "notes": ["A learned potential took the relaxation's first steps, and DFT finished it. No distortion of lower symmetry was looked for, except any that an order of spins or orbitals brings, so the crystal may be unstable against one.", "The hull is built from a list of measured and predicted phases of these elements, in the same method. Most of those were relaxed by a learned potential and then loosely by DFT, which in a few left the potential's cell as it was.", "The states at the Fermi level are averaged over about 0.1 eV.", "A label such as Ca1 counts that element's sites, in the structure's order.", "The formation energy is relative to fcc Ca, fcc Al and diamond Ge."], "structure": {"cell": {"a": 15.934, "b": 4.064, "c": 7.01, "beta": 112.8}, "sites": [["Ca", "2a", 0, 0, 0], ["Ca", "4i", 0.1421, 0, 0.5656], ["Al", "4i", 0.3244, 0, 0.0372], ["Ge", "4i", 0.2045, 0, 0.2023], ["Ge", "4i", 0.4901, 0, 0.3202]], "relaxed_in": "r²SCAN", "before_relaxation": {"source": "a calculated one from the Alexandria database", "space_group": "C2/m", "cell": {"a": 15.982, "b": 4.077, "c": 7.036, "beta": 112.46}, "sites": [["Ca", "2a", 0, 0, 0], ["Ca", "4i", 0.141, 0, 0.57], ["Al", "4i", 0.325, 0, 0.0374], ["Ge", "4i", 0.2043, 0, 0.2059], ["Ge", "4i", 0.4915, 0, 0.3187]]}}, "values": {"formation_energy_eV_per_atom": -0.54, "energy_above_hull_meV_per_atom": 63, "cohesive_energy_eV_per_atom": 3.76, "band_gap_eV": 0.0, "states_at_fermi_level_per_eV_per_atom": 0.36, "unenhanced_sommerfeld_coefficient_mJ_per_K2_per_mol_of_atoms": 0.84, "density_g_per_cm3": 3.69, "volume_Å3_per_atom": 23.25, "magnetic_order": "none", "dimensions_of_bonding": 3, "is_polar": false, "nearest_neighbours_Å": {"Ge–Ge": 2.42, "Al–Ge": 2.56, "Ca–Ge": 3.01}, "neighbours": {"Ca1": "6 Ge (2 at 3.01 and 4 at 3.08 Å) and 4 Al at 3.55 Å", "Ca2": "7 Ge at 3.07 to 3.24 Å and 2 Al at 3.32 Å", "Al": "4 Ge (2 at 2.56, 1 at 2.59 and 1 at 2.62 Å), 2 Al at 3.01 Å and 5 Ca (2 at 3.32, 1 at 3.45 and 2 at 3.55 Å)", "Ge1": "3 Al (2 at 2.56 and 1 at 2.59 Å) and 4 Ca (1 at 3.01, 1 at 3.07 and 2 at 3.11 Å)", "Ge2": "1 Ge at 2.42 Å, 1 Al at 2.62 Å (Ge–Ge–Al 118°) and 6 Ca (2 at 3.08, 2 at 3.12 and 2 at 3.24 Å)"}, "shortest_distances_of_other_pairs_Å": {"Ca–Ca": 3.73}, "lowest_mixture_of_other_formulas": [{"formula": "CaAl2Ge2", "space_group": "P-3m1", "share_of_atoms": 0.556, "formation_energy_eV_per_atom": -0.481, "structure_is_from": "the Materials Project"}, {"formula": "CaGe", "space_group": "Cmcm", "share_of_atoms": 0.444, "formation_energy_eV_per_atom": -0.757, "structure_is_from": "the Materials Project"}], "energy_above_that_mixture_meV_per_atom": 63}, "notes_on_the_results": {"notes": ["Another structure of this formula, one built by analogy with a form of Sr₃Al₂Ge₄, in space group C2/m too but with its atoms arranged differently, lies 35 meV per atom below the crystal. That structure has a formation energy of −0.576 eV per atom and 22.2 Å³ per atom, and is listed with 9 atoms in its primitive cell. On its own mesh of k-points, that structure's gap is 0.1 eV in r²SCAN (a full calculation, which looks between those k-points, may find it up to 1 eV narrower, or closed).", "No moments survive from a start with parallel spins."]}, "run_times": {"relaxation_and_ground_state": ["The learned potential PET-MAD, first guess at the structure, which DFT may not use (9 atoms): 12 s on 4 vCPUs (AMD EPYC).", "r²SCAN single point, 2 runs (9 atoms): 16 s (160 k-points, light settings) and 17 s (48 k-points, spin-polarised) on 4 vCPUs (AMD EPYC).", "r²SCAN single point, 2 runs (9 atoms): 8 s (432 k-points) and 8 s (160 k-points, spin-polarised, light settings) on 16 vCPUs (AMD EPYC).", "r²SCAN relaxation (9 atoms, 200 k-points, 5 steps): 12 s on 16 vCPUs (AMD EPYC).", "r²SCAN single point with band energies (9 atoms, 240 k-points, bands at 282 k-points): 9 s on 16 vCPUs (AMD EPYC).", "Together these used 13 vCPU-minutes."]}}